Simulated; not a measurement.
{"formula": "CuSbS2", "space_group": "Pnma", "property": "point defect", "of": {"defect": "Sb on S's site", "site": ["S", "4c", 0.1216, 0.25, 0.3224]}, "method": {"name": "r²SCAN+rVV10 supercell at one k-point, searched from several starting structures in PBEsol, corrected for its size, and set against HSE06's band edges", "program": "VASP 6.6.1, with our DFT code for the band edges and the permittivity, and pydefect 0.10.1 for the correction", "known_error": "This sort of defect wasn't checked systematically, but donors' levels deeper than 0.1 eV were 0.4 eV from measured ones on average, and anion vacancies' 0.6 eV; formation energies were 0.5 eV off for Schottky and Frenkel pairs, nearly all in halides, and a like calculation of neutral oxygen vacancies was 0.8 eV off."}, "notes": ["Charges from +1 to −1 were calculated, in a supercell of 64 atoms whose images lie 9.7 Å apart. There, at one mean-value k-point, away from Γ, VASP relaxed seven defect structures with PBEsol, and then, with r²SCAN+rVV10, the best at each charge that the defect held. A relaxation stops, often at its first step in the second functional, once it is predicted to gain under 4 meV more in the first or 8 meV in the second, and that gain is counted. One that runs out of steps may have up to 50 meV left. The size correction (after Kumagai and Oba) uses a static permittivity of 15 to 38 by axis. Of two sites it is on the one that is lowest at a charge of −1, by 0.05 eV in PBEsol. Its other charges were started only there, and on another site its levels may differ.", "Only the nearest neighbours are listed, so longer bonds may be left out.", "The remaining notes are on the crystal's structure and ground state.", "r²SCAN+rVV10 puts Cu's and Ag's filled d levels too high, so such a compound's gap is typically 0.6 to 1.1 eV too narrow, and can close."], "caution": "Some of these results are doubtful; see the notes after them.", "structure": {"cell": {"a": 6.045, "b": 3.772, "c": 14.41}, "sites": [["Cu", "4c", 0.2458, 0.25, 0.1736], ["Sb", "4c", 0.2738, 0.25, 0.9364], ["S", "4c", 0.1216, 0.25, 0.3224], ["S", "4c", 0.378, 0.25, 0.5986]], "relaxed_in": "r²SCAN+rVV10", "starting_structure": "a measured one from the Crystallography Open Database"}, "values": {"host_band_gap_eV": 1.62, "stable_charges": [0, -1], "further_charges_may_be_stable": true, "transition_levels": [{"charges": "0/-1", "above_valence_band_eV": null, "below_conduction_band_eV": null}], "formation_energy_with_fermi_level_at_valence_band_top_eV": {"0": null, "-1": 1.91}, "formation_energy_with_fermi_level_in_mid_gap_eV": 1.1, "growth_for_these_energies": {"favours_the_defect": "most", "chemical_potentials_from_elements_at_0_K_eV": {"Sb": 0.0, "S": -0.53}, "in_equilibrium_with": ["elemental Sb", "solid Cu₉Sb₄S₁₂ (structure by analogy)"]}, "unpaired_electrons": {"0": 1, "-1": 0}}, "ground_state": {"method": "r²SCAN+rVV10", "program": "our DFT code", "energy_above_hull_meV_per_atom": 2, "magnetic_order": "none"}, "notes_on_the_results": {"notes": ["Aligned by the mean electrostatic potential, HSE06's valence-band top lies 0.56 eV below r²SCAN+rVV10's, and its conduction-band bottom 0.08 eV above r²SCAN+rVV10's, whose gap is 0.98 eV with the supercell's settings. These values leave out spin–orbit coupling, which hardly changes the ground state's gap. Unless it is said below, a deep level stays put while those edges move, so its depth changes by that edge's shift.", "It isn't clear whether one of its orbitals shifts with a band edge from r²SCAN to HSE06, which leaves its donor level (between 1.04 and 1.62 eV below the conduction-band bottom) and its acceptor level (between 0.17 and 0.72 eV above the valence-band top) unsettled.", "At a charge of −1, it has 2 Cu at 2.50 Å and 2 Sb at 2.79 Å, where S had 2 Cu at 2.27 Å and 2 Sb at 2.58 Å. At a charge of 0, with one unpaired electron and 42% of the atoms' spin on one Sb and two Cu, it has 2 Cu at 2.50 to 2.53 Å and 2 Sb at 2.80 Å, where S had 2 Cu at 2.27 Å and 2 Sb at 2.58 Å.", "These energies put the crystal 2 meV per atom above its competing phases of other formulas, which is within the functional's error, so it is taken as level with them, which narrows the chemical potentials' range or fixes them.", "At a charge of 0 the defect can capture an electron from the conduction-band bottom, which frees 0.90 eV. Its luminescence isn't settled, since its level (0/−1) turns on whether one of its orbitals moves with a band edge, which is in doubt, so these numbers are only for information. The atoms then move, by 2.1 amu^½ Å in mass-weighted distance, and give 0.15 eV to phonons, so the emission peaks at 0.75 eV. Of that relaxation, 0.07 eV is the correction for the cell's size, mostly for the ions' polarisation beyond it. The motion and its forces are only those within the cell. By the forces that set off that motion, the phonons' mean energy is 22 meV, and so the Huang–Rhys factor is 6.9. That makes the band 0.14 eV wide at half its height in the cold, and 0.22 eV at 300 K. The two states' parabolas cross 0.91 eV up, which is the classical barrier to capture without light. Any error in HSE06's gap passes into these energies.", "These numbers aren't settled, and are only for information. With the Fermi level at the valence-band top, the formation energy came out at 1.73 eV at a charge of +1 and 1.19 eV at 0. Counted from the valence-band top, the runs put the level (0/−1) at 0.72 eV.", "The remaining notes are on the crystal's structure and ground state.", "Learned potentials relaxed some other structures of this formula and put them higher, and DFT didn't calculate them, so one may still be lower."]}, "run_times": {"this_property": ["Our DFT code, r²SCAN single point, 2 runs (16 atoms): 13 s (30 k-points) and 25 s (120 k-points) on 4 vCPUs (Intel Xeon).", "Our DFT code, r²SCAN single point with band energies (16 atoms, 30 k-points, bands at 56 k-points): 8 s on 16 vCPUs (AMD EPYC).", "Our DFT code, r²SCAN single point with band energies, 5 runs (16 atoms): from 12 s (30 k-points, bands at 15 k-points) to 23 s (30 k-points, bands at 29 k-points) on 4 vCPUs, summing to 89 s.", "Our DFT code, HSE06 single point with band energies (16 atoms, 64 k-points, bands at 4 k-points): 4.4 min on 16 vCPUs (AMD EPYC).", "Our DFT code, r²SCAN DFPT Γ-point phonons, permittivity and Born charges with their ground state (16 atoms, 80 k-points, further k-points of its own for the field's response): 1.9 min on 16 vCPUs (AMD EPYC).", "pydefect, finite-size charge corrections, 9 runs: 2 to 3 s each on 4 vCPUs (AMD EPYC), summing to 21 s.", "Its runs, timed or not, include those on the perfect crystal, and any on an element, but not those behind its hull of competing phases."]}}